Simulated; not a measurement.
{"reaction": "[Au(H₂O)₄]³⁺ + C₂H₂N₃⁻ ⇌ [Au(C₂H₃N₃)(OH)(H₂O)₂]²⁺ + H₂O", "what": "Binding of C₂H₂N₃⁻, to give Au(III) with 1 × 1,2,4-triazole, at a net charge of +2", "ligand": {"name": "1,2,4-triazole", "as_a_neutral_molecule": "C₂H₃N₃", "SMILES_without_its_movable_protons,_and_with_its_donors_numbered": "c1[n:3]c[n-:1][n:2]1"}, "about": "An equilibrium in water at 25 °C and infinite dilution, of the sort that decides what wet etches, cleans and polishes dissolve and keep in solution. A complex here has one central atom, and is given in its lowest form found, with whatever number of bound waters that has. Ions and ligands are crossed to fill series, so many of these species would really precipitate, polymerise or react further, or form too slowly to be seen, and none of that is considered.", "series": ["Binding of C₂H₂N₃⁻, to give M(III) with 1 × 1,2,4-triazole, at a net charge of +2", "Binding of L, with a charge of −1, to give Au(III) with 1 × L, at a net charge of +2", "Binding of C₂H₂N₃⁻, to give Au(III) with n × 1,2,4-triazole, at a net charge of +3 − n"], "method": {"solvent": "There are two models of the water, both inside a continuum. The fuller one gives each solute 12 explicit outer waters, beyond any that are bound to its centre. The other has no outer waters. The continuum has no hydrogen bonds, and hydrates small or highly charged ions too weakly, so without outer waters a reaction that neutralises charge is often too favourable by many powers of ten.", "structures": "The learned potential OrbMol-v2, with a cheap continuum and corrections from DFT, searched the number of bound waters, the donors, the protons' places, the shape and the conformation. The lowest forms were then relaxed in B3LYP-D4 by PySCF, in C-PCM water with SMD's radii, with def2-SVP on H to F, def2-TZVP on heavier atoms (less the main groups' f functions), and diffuse functions on N, chalcogens and halogens. They were ranked by their free energy in ωB97M-V, the main method, less 8 kJ/mol for each bound water, which is our estimate of its gain from outer waters. The lowest was given outer waters, as were any close second and any likely form with one or two more bound waters, which may last only among outer ones. The lowest of those was then taken, by that method and the potential's vibrations, or by DFT's own where those were in doubt. It's used in every method. The model with no outer waters uses the form from which that cluster was begun, which needn't be its own lowest. Except under its clusters, a species is described below as it is with no outer waters.", "outer_waters": "The learned potential searched about 250 arrangements of the outer waters on that form, and B3LYP-D4 relaxed the whole of the likeliest cluster in which the solute keeps its protons and ligands. Its vibrations are from one-sided differences of DFT's forces, less the potential's estimate of their anharmonic error. A solute X has the chemical potential of X(H₂O)₁₂, less that of (H₂O)₁₂ at a twelfth of the liquid's concentration. One minimum so stands for the liquid's many arrangements. Bound waters may come off as it relaxes, which leaves more than 12 outer ones, and those further ones are subtracted at water's own chemical potential. The solute's conformation isn't searched again among the waters, so it may keep an inner hydrogen bond that they would really open. A free ligand, or an ion with only water's ligands, usually has the mean of two or three independent searches. Any CCSD(T) value with outer waters is ωB97M-V's, plus what CCSD(T) changes in the reaction without them, in which each proton is for this counted as H₃O⁺ less H₂O. There is none if a species has another form among the waters.", "free_energies": "All methods share the terms for nuclear motion: a rigid rotor with B3LYP-D4's unscaled harmonic vibrations, from differences of its forces, with Grimme's free-rotor entropy for modes under about 100 cm⁻¹. Small imaginary wavenumbers, which waters' nearly free turns often give, count as real. The terms include the spin's multiplicity and the symmetry number, which for a complex and its clusters is that of its donors on the nearest ideal polyhedron, halved if it's chiral and its ligand isn't. A linear complex has the whole molecule's, if that is larger. Other forms, conformers and orbital degeneracy aren't counted. Solutes are at 1 mol/L, and water is the pure liquid.", "energies": "Final energies are single points by PySCF, in the def2-TZVPD basis with density fitting, in SMD's continuum of water at 25 °C, with SMD18's radii for Br and I and at least 2 Å for each metal. Elements past Kr have def2's scalar-relativistic core potentials, and there is no other relativity, no spin–orbit coupling and no counterpoise correction. The second continuum is C-PCM, with 1.2 times the van der Waals radii (1.32 Å for H, and at least 2.4 Å for metals) and no surface tensions. The values in a vacuum are on the same structures. There most ions with two or more negative charges don't bind their last electrons, which only the basis holds in. CCSD(T) is a composite estimate of its basis limit in a vacuum, with ωB97M-V's solvation energy added: Hartree–Fock in quadruple zeta, MP2's correlation extrapolated from triple and quadruple zeta (both by PySCF), and Psi4's DLPNO-CCSD(T) less its local MP2 in triple zeta, with its normal cut-offs, but for a tight one on pairs and looser ones on triples. The bases are jun-cc-pV(n+d)Z for H, B to F and Al to Cl, cc-pwCVnZ for the d block, and aug-cc-pwCVnZ less its highest diffuse shell for the heavier p block, with core potentials from Cu on. The d block's outer cores and the heavier p block's d shells are correlated, and other cores are frozen. On 14 small reactions of ours, the local approximation was 0.014 eV (0.6% of their mean size) from canonical CCSD(T) on average, and at most 0.04 eV (3%), and bound every complex a little too weakly.", "water": "With outer waters, a water molecule's chemical potential is the step from (H₂O)₁₂ to (H₂O)₁₃, by the means of about 16 searches of each. Without them, it's that of one molecule in the continuum, at 55.34 mol/L.", "properties": "Charges, spins and Wiberg's bond orders are of ωB97M-V's orbitals in SMD, in intrinsic atomic orbitals that are built on the free atoms' Hartree–Fock orbitals. The frontier levels are that calculation's too, where the lowest empty one is often a diffuse state, and the dipole is about the centre of mass.", "tests": "Of 464 species that were searched again with twice the starts, 13 came out over 14 kJ/mol lower with outer waters, which is 2.5 powers of ten in a constant, and 13 as much higher. The largest fall was 25 kJ/mol. Of 925 searches of outer waters on ions that had several, 1 ended over 25 kJ/mol above their middle one, or the lower of two. Such a stray is left out, but wouldn't be noticed in a complex with a ligand, which nearly always has only one. In 189 reactions with no outer waters, ωB97M-V/def2-QZVPPD was 2.9 kJ/mol from the main method on average (4.2% of their free energies' mean size). In 189 reactions with no outer waters, ωB97M-V by Psi4 was 0.9 kJ/mol from the main method on average (1.3% of their free energies' mean size).", "runs": "The runs below include those on rival forms, whose warnings needn't apply to the forms that are used."}, "results": [{"model": "with 12 outer waters", "equation": "[Au(H₂O)₄]³⁺ + C₂H₂N₃⁻ ⇌ [Au(C₂H₃N₃)(OH)(H₂O)₂]²⁺ + H₂O", "known_error": "Against 553 binding constants that were measured, or follow from measured constants, ωB97M-V's values with 12 outer waters were 2.5 powers of ten off on average (50% of their mean size), with a mean error of +1.8. The other methods' average misses were: PBE0-D3(BJ) 3.3, r²SCAN-D4 2.9, CCSD(T) 2.5 (on 131). Between like-charged cases that differ only in the ion or the ligand, the 2741 changes were off by 67% of their measured mean size, and 92% of the 1754 of a power of ten or more had the right sign. Within one oxidation state, the 2708 changes were off by 67% of their measured mean size, and 92% of the 1736 of a power of ten or more had the right sign. The check of ωB97M-V, whose marks were 2 powers of ten, 50% and 85%, was missed. For the 270 with a ligand that we class, like this one, as binding by one donor, the mean error was +0.3, with a standard deviation of 1.9. For the 51 with this case's charges, the mean error was +0.3, with a standard deviation of 2.1. Too few have this ion or this ligand to give an error for those.", "scatter": "Independent searches of one solute's outer waters scatter by about 6 kJ/mol, which here is a standard deviation of about 1.3 in the value.", "log₁₀ K of binding": {"ωB97M-V": 21.3, "PBE0-D3(BJ)": 20.4, "r²SCAN-D4": 19.2, "CCSD(T)": 23.8}, "agreement": "The 4 methods agree in sign, and span 4.6, or 22% of ωB97M-V's value. They share the structures and the model of the water, whose errors aren't in that spread."}, {"model": "with no outer waters", "equation": "[Au(H₂O)₄]³⁺ + C₂H₂N₃⁻ ⇌ [Au(C₂H₃N₃)(OH)(H₂O)₂]²⁺ + H₂O", "known_error": "Against 553 binding constants that were measured, or follow from measured constants, ωB97M-V's values with no outer waters were 9.3 powers of ten off on average (185% of their mean size), with a mean error of +9.3. The other methods' average misses were: PBE0-D3(BJ) 10.0, r²SCAN-D4 10.1, LC-ωPBE-D3(BJ) 10.4, CCSD(T) 9.1 (on 188). Between like-charged cases that differ only in the ion or the ligand, the 2741 changes were off by 121% of their measured mean size, and 93% of the 1754 of a power of ten or more had the right sign. Within one oxidation state, the 2708 changes were off by 120% of their measured mean size, and 93% of the 1736 of a power of ten or more had the right sign. The check of ωB97M-V, whose marks were 2 powers of ten, 50% and 85%, was missed. For the 270 with a ligand that we class, like this one, as binding by one donor, the mean error was +6.9, with a standard deviation of 5.1. For the 51 with this case's charges, the mean error was +10.5, with a standard deviation of 5.4. Too few have this ion or this ligand to give an error for those.", "log₁₀ K of binding": {"ωB97M-V": 46.4, "PBE0-D3(BJ)": 48.7, "r²SCAN-D4": 48.0, "LC-ωPBE-D3(BJ)": 48.8, "CCSD(T)": 49.0}, "agreement": "The 5 methods agree in sign, and span 2.6, or 6% of ωB97M-V's value. They share the structures and the model of the water, whose errors aren't in that spread.", "in_another_continuum": {"ωB97M-V in C-PCM": 64.5}}], "free_energy's_parts_kJ_per_mol": {"ωB97M-V energy in a vacuum": -1814.7, "ωB97M-V SMD solvation": 1542.1, "B3LYP-D4 nuclear motion, with spin and symmetry": 7.7, "total with no outer waters": -264.9, "ωB97M-V change to the model with outer waters": 143.4, "total with 12 outer waters": -121.6}, "species": [{"species": "[Au(H₂O)₄]³⁺", "spin": "singlet", "spins_tried": ["singlet"], "coordination_number": 4, "shape": "square planar", "bonds_to_the_centre": [{"donor": "H₂O", "B3LYP-D4_lengths_Å": [2.005, 2.006, 2.009, 2.01], "ωB97M-V_bond_orders": [0.42, 0.42, 0.41, 0.41]}], "ωB97M-V_charges_e": {"Au": 1.64, "H₂O, on average": 0.34}, "most_positive_proton": {"on": "O", "ωB97M-V_charge_e": 0.486, "B3LYP-D4_bond_length_Å": 0.983}, "ωB97M-V_levels_eV": {"highest filled": -14.018, "lowest empty": -3.319}, "ωB97M-V_dipole_D": 3.9, "ωB97M-V_SMD_solvation_energy_kJ_per_mol": -2178.4, "CCSD_T1_diagnostic": 0.0157, "B3LYP-D4_zero_point_energy_kJ_per_mol": 276.8, "B3LYP-D4_symmetric_stretch_of_the_bonds_to_the_centre_cm⁻¹": 516, "symmetry_number": 8, "searched": {"relaxations by the learned potential": 264, "constitutions ranked by DFT": 4, "forms that DFT began to relax": 7}, "its_clusters_with_outer_waters": [{"hydrogen_bonds_given_to_the_outer_waters": 8, "hydrogen_bonds_taken_from_them": 1, "ωB97M-V_charge_on_them_e": 1.13, "B3LYP-D4_bonds_to_the_centre_Å": {"H₂O": [1.992, 2.002, 2.002, 2.007]}, "ωB97M-V_chemical_potential_less_that_with_no_outer_waters_kJ_per_mol": -177.4}, {"hydrogen_bonds_given_to_the_outer_waters": 8, "hydrogen_bonds_taken_from_them": 0, "ωB97M-V_charge_on_them_e": 1.13, "B3LYP-D4_bonds_to_the_centre_Å": {"H₂O": [1.994, 1.999, 1.999, 2.001]}, "ωB97M-V_chemical_potential_less_that_with_no_outer_waters_kJ_per_mol": -181.1}, {"hydrogen_bonds_given_to_the_outer_waters": 8, "hydrogen_bonds_taken_from_them": 1, "ωB97M-V_charge_on_them_e": 1.11, "B3LYP-D4_bonds_to_the_centre_Å": {"H₂O": [1.993, 2.0, 2.009, 2.01]}, "ωB97M-V_chemical_potential_less_that_with_no_outer_waters_kJ_per_mol": -176.1}]}, {"species": "C₂H₂N₃⁻", "spin": "singlet", "ωB97M-V_most_negative_donor's_charge_e": -0.59, "ωB97M-V_levels_eV": {"highest filled": -8.718, "lowest empty": 1.542}, "ωB97M-V_dipole_D": 2.23, "ωB97M-V_SMD_solvation_energy_kJ_per_mol": -270.0, "CCSD_T1_diagnostic": 0.0133, "B3LYP-D4_zero_point_energy_kJ_per_mol": 122.0, "symmetry_number": 2, "searched": {"relaxations by the learned potential": 132, "constitutions ranked by DFT": 1, "forms that DFT began to relax": 1}, "its_clusters_with_outer_waters": [{"hydrogen_bonds_given_to_the_outer_waters": 0, "hydrogen_bonds_taken_from_them": 5, "ωB97M-V_charge_on_them_e": -0.41, "ωB97M-V_chemical_potential_less_that_with_no_outer_waters_kJ_per_mol": -3.3}, {"hydrogen_bonds_given_to_the_outer_waters": 0, "hydrogen_bonds_taken_from_them": 5, "ωB97M-V_charge_on_them_e": -0.39, "ωB97M-V_chemical_potential_less_that_with_no_outer_waters_kJ_per_mol": -5.6}, {"hydrogen_bonds_given_to_the_outer_waters": 0, "hydrogen_bonds_taken_from_them": 5, "ωB97M-V_charge_on_them_e": -0.4, "ωB97M-V_chemical_potential_less_that_with_no_outer_waters_kJ_per_mol": -9.1}]}, {"species": "[Au(C₂H₃N₃)(OH)(H₂O)₂]²⁺", "spin": "singlet", "spins_tried": ["singlet"], "coordination_number": 4, "shape": "square planar", "opposite_each_other": ["H₂O and OH", "H₂O and ring N (like atom 1) of C₂H₃N₃"], "bonds_to_the_centre": [{"donor": "ring N (like atom 1) of C₂H₃N₃", "B3LYP-D4_lengths_Å": [1.986], "ωB97M-V_bond_orders": [0.49]}, {"donor": "OH", "B3LYP-D4_lengths_Å": [1.947], "ωB97M-V_bond_orders": [0.61]}, {"donor": "H₂O", "B3LYP-D4_lengths_Å": [2.048, 2.075], "ωB97M-V_bond_orders": [0.31, 0.28]}], "ωB97M-V_charges_e": {"Au": 1.5, "C₂H₃N₃": 0.46, "OH": -0.41, "H₂O, on average": 0.23}, "the_ligands'_movable_protons_are_on": {"ring N (like atom 3)": 1}, "most_positive_proton": {"on": "O", "ωB97M-V_charge_e": 0.47, "B3LYP-D4_bond_length_Å": 0.979}, "ωB97M-V_levels_eV": {"highest filled": -11.304, "lowest empty": -1.723}, "ωB97M-V_dipole_D": 5.11, "ωB97M-V_SMD_solvation_energy_kJ_per_mol": -875.5, "CCSD_T1_diagnostic": 0.016, "B3LYP-D4_zero_point_energy_kJ_per_mol": 335.0, "symmetry_number": 1, "searched": {"relaxations by the learned potential": 176, "constitutions ranked by DFT": 9, "forms that DFT began to relax": 9}, "B3LYP-D4_harmonic_wavenumbers_cm⁻¹": "40 93 120 155 175 194 196 230 236 260 292 306 460 476 618 629 674 681 715 758 833 893 913 918 977 996 1070 1082 1122 1192 1234 1362 1451 1546 1572 1572 1588 3292 3304 3448 3553 3647 3698 3718 3721", "B3LYP-D4_atoms_Å": "Au 0.000 0.000 0.000; C 2.726 -2.867 0.667; N 3.000 -2.140 1.787; C 2.180 -1.078 1.787; N 1.441 -1.177 0.694; N 1.770 -2.288 -0.015; H 3.235 -3.790 0.393; H 2.135 -0.292 2.538; O 0.196 1.207 1.515; O -0.189 -1.275 -1.626; O -1.457 1.227 -0.751; H 3.702 -2.354 2.500; H -0.407 0.871 2.204; H 0.499 -1.978 -1.514; H -0.015 -0.836 -2.482; H -1.694 1.924 -0.105; H -2.283 0.746 -0.962", "its_clusters_with_outer_waters": [{"hydrogen_bonds_given_to_the_outer_waters": 6, "hydrogen_bonds_taken_from_them": 2, "ωB97M-V_charge_on_them_e": 0.61, "B3LYP-D4_bonds_to_the_centre_Å": {"ring N (like atom 1) of C₂H₃N₃": [2.009], "OH": [1.956], "H₂O": [2.002, 2.057]}, "ωB97M-V_chemical_potential_less_that_with_no_outer_waters_kJ_per_mol": -49.8}], "the_first_cluster's_B3LYP-D4_atoms_Å": "Au 0.000 0.000 0.000; C 3.474 -2.024 0.656; N 2.923 -2.195 1.887; C 1.731 -1.582 1.858; N 1.576 -1.065 0.647; N 2.667 -1.335 -0.116; H 4.450 -2.407 0.362; H 1.021 -1.520 2.679; O 0.117 0.991 1.682; O -0.100 -1.075 -1.751; O -1.570 1.057 -0.652; H 3.351 -2.710 2.717; H -0.796 1.252 1.952; H 0.758 -1.004 -2.290; H -0.894 -0.813 -2.372; H -1.735 1.970 -0.207; H -2.443 0.532 -0.503; O -2.362 1.786 2.693; H -2.970 1.010 2.695; H -2.320 2.096 3.610; O -4.528 2.388 -1.135; H -5.467 2.625 -1.171; H -4.490 1.461 -0.803; O -1.275 -3.528 -0.905; H -1.192 -3.572 0.060; H -0.719 -2.766 -1.169; O -2.057 -0.661 -3.304; H -2.737 -1.239 -2.892; H -2.448 0.249 -3.332; O -2.348 3.248 0.389; H -2.478 2.889 1.298; H -3.224 3.166 -0.050; O -3.956 -0.454 2.456; H -4.843 -0.429 2.851; H -3.542 -1.256 2.814; O 2.241 -0.867 -2.852; H 2.500 -1.619 -3.408; H 2.641 -1.041 -1.967; O 4.062 -3.468 3.956; H 4.154 -2.857 4.730; H 3.557 -4.229 4.283; O -3.805 -0.120 -0.268; H -3.904 -0.327 0.690; H -3.839 -0.977 -0.762; O -3.599 -2.370 -1.758; H -4.300 -2.997 -1.989; H -2.838 -2.905 -1.415; O -3.166 1.848 -3.503; H -2.480 2.524 -3.607; H -3.663 2.111 -2.692; O 4.354 -1.648 5.977; H 5.015 -1.889 6.645; H 3.540 -1.493 6.483"}], "run_times": ["a search by a learned potential (OrbMol-v2, with a cheap continuum), with single points by B3LYP-D4 in C-PCM water in PySCF, 3 runs (3 to 13 atoms): 18 to 87 s each on 8 vCPUs (AMD EPYC, Intel Xeon).", "relaxation of the likeliest forms by B3LYP-D4 in C-PCM water, in PySCF, 3 runs (3 to 13 atoms): 17 to 356 s each on 4 vCPUs (AMD EPYC).", "a search by a learned potential (OrbMol-v2, with a cheap continuum), with single points and forces by B3LYP-D4 in C-PCM water in PySCF, 2 runs (16 to 17 atoms): 75 to 338 s each on 8 vCPUs (AMD EPYC, Intel Xeon).", "relaxation of the likeliest forms by B3LYP-D4 in C-PCM water, in PySCF, 2 runs (16 to 17 atoms): 182 to 458 s each on 8 vCPUs (AMD EPYC).", "vibrations by B3LYP-D4 in C-PCM water, in PySCF, 3 runs (3 to 13 atoms): 5 to 308 s each on 4 vCPUs (AMD EPYC).", "def2-TZVPD single points in PySCF, in four functionals in SMD water, and in ωB97M-V also in C-PCM and a vacuum, 9 runs (3 to 17 atoms): 11 to 588 s each on 4 vCPUs (AMD EPYC, Intel Xeon).", "a search of outer waters by a learned potential (OrbMol-v2, with a cheap continuum), 7 runs (43 to 53 atoms): 633 to 1,168 s each on 32 vCPUs (AMD EPYC, Intel Xeon).", "relaxation with outer waters by B3LYP-D4 in C-PCM water, in PySCF, 7 runs (43 to 53 atoms): 467 to 1,257 s each on 16 vCPUs (AMD EPYC, Intel Xeon).", "vibrations with outer waters by B3LYP-D4 in C-PCM water, in PySCF, 11 runs (43 to 53 atoms): 932 to 1,907 s each on 32 vCPUs (AMD EPYC, Intel Xeon).", "def2-TZVPD single points in PySCF, in three functionals in SMD water, 7 runs (43 to 53 atoms): 516 to 1,610 s each on 16 vCPUs (AMD EPYC).", "vibrations by B3LYP-D4 in C-PCM water, in PySCF (17 atoms): 313 s on 16 vCPUs (AMD EPYC)."]}